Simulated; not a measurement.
{"property": "adsorption energy", "adsorbate": "BuSH", "adsorbate_name": "butanethiol", "adsorbate_formula": "C4H10S", "surface": "bare W(110)", "series": ["Adsorption of H2S and the thiols, RSH, on bare W(110), changing the group R", "Adsorption of butyl compounds, BuX, on bare W(110), changing the head group X", "Adsorption of BuSH on the close-packed faces of bare metals, changing the metal", "Adsorption of BuSH on the metals, nitrides and oxides that meet in selective deposition, changing the surface"], "definition": "The energy of the slab with one adsorbate, less those of the relaxed clean slab and the free adsorbate, so that a negative one means binding. It has no zero-point, thermal or spin–orbit term.", "method": "Plane-wave PAW DFT, with a dipole correction and Gaussian smearing of 0.2 eV, extrapolated to none. r²SCAN+rVV10 relaxed the slabs at a cutoff of 570 eV with a Γ-centred 3×3 mesh. rev-vdW-DF2 and vdW-DF2 each relaxed the lowest structure and its references again, with no search of its own (so a looser form may be lower in it) and with the slab scaled to its own lattice, at 510 eV (570 for vdW-DF2). The free adsorbate is in a box, at Γ with 0.01 eV of smearing, relaxed from a conformer that the learned potential OrbMol chose. The DFT code's cutoffs are the middle of a smooth edge, and its single points have its search for lower electronic states. The slab's runs have no spin.", "slab": "The slab was cut from the bulk crystal, with 4 atomic layers. The lowest 2 are held at the bulk's places. Its cell has 64 W, and one adsorbate on one side, which is 0.88 per nm².", "search": "The learned potential PET-MAD with D3 and another learned potential proposed poses from 240 starts and 48 further moves. DFT took a few steps in 12 trials, and went on to relax 6. The search was for the whole molecule, and didn't look for its reactions, whose products may lie much lower. Starts were put in contact, so a barrier may lie between the gas and a structure here.", "known_errors": "Against 16 measured energies of NH₃ and small organic molecules on Cu, Ag, Au and Pt, r²SCAN+rVV10 failed our check. It missed them by 0.22 eV on average (31% of their mean), always binding too strongly, and changes between like cases by 0.22 eV (42%). The other methods' errors in the energies were 11% in rev-vdW-DF2, 34% in vdW-DF2 and 55% in RPBE (4 cases). Against the RPA on its own structures, on Cu, Ru, Mo and TiN, r²SCAN+rVV10 bound molecules more strongly by 0.42 eV on average (44%, in 38 cases), and atoms and radicals by 0.45 eV (12%, in 17). rev-vdW-DF2 did so by 21% and 13%. In 70 random cases, two searches that were at least as thorough as this one differed by over 0.05 eV in five (by up to 1.2 eV, or about 50%), and in a sixth only one of them found a minimum with the molecule whole. So a lower structure is missed in a few per cent or more. In 25 cases, 1.3 to 2 times the area moved the energy by 0.02 eV on average (1%), and 0.19 at most. On ten metallic faces two more held layers moved CO's and O's energies by 0.06 eV on average (2%), and by 0.13 at most.", "adsorption_energy_eV": {"r²SCAN+rVV10": -2.16, "rev-vdW-DF2": -1.88, "vdW-DF2": -1.11}, "agreement": "The 3 functionals agree on the sign. They span 1.05 eV, or 49% of r²SCAN+rVV10's value.", "lower_product_from_another_start": {"about": "So in r²SCAN+rVV10 the whole adsorbate is at best metastable. The barrier to this wasn't calculated and may be high, and other products may lie lower.", "binding": "It is split into C4H9S (bonded to the surface's W) and H (bonded to the surface's W). Within the adsorbate 1 S–H bond opened.", "energy_from_the_same_zero_eV": {"r²SCAN+rVV10": -3.87, "rev-vdW-DF2": -3.43, "vdW-DF2": -2.49}}, "log10_of_the_desorption_rate_per_s": {"about": "Only an estimate, which takes the binding energy for the barrier. Its prefactor of 1e16 per second is assumed, and could be off by two or three powers of ten. Each 0.1 eV of error in the energy is about another, and r²SCAN+rVV10 mostly binds too strongly, so the true rate is probably higher, and may lie outside the range. A reaction may come first.", "150 °C": {"r²SCAN+rVV10": -10, "range_over_the_functionals": [-10, 3]}, "300 °C": {"r²SCAN+rVV10": -3, "range_over_the_functionals": [-3, 6]}}, "in_r²SCAN+rVV10": {"geometry": {"about": "A bond here is a distance within 0.4 Å of the sum of two covalent radii, or 0.3 Å with H.", "binding": "Its S is bonded to 2 W of the surface.", "bonds_to_the_surface": {"adsorbate S (which had bonds to 1 C and 1 H) to surface W": {"ang": [2.42, 2.44], "bond_index_ICOBI": [0.47, 0.45]}}, "height_of_its_lowest_S_over_the_outermost_W_ang": 2.04, "its_most_changed_bonds_free_and_adsorbed_ang": {"S–C": [[1.82, 1.851]], "S–H": [[1.343, 1.363]]}, "angles_free_and_adsorbed_deg": {"at its bonded S": [[96.6], [96.8]]}, "largest_move_in_the_slab_but_for_H_ang": {"W": 0.08}, "shortest_distance_to_its_periodic_images_ang": 6.09}, "parts_of_the_energy_eV": {"straining_the_slab": 0.1, "straining_the_adsorbate": 0.06, "between_its_periodic_images_without_the_slab": 0.0, "joining_the_two_in_those_shapes": -2.32}, "rVV10's_term_within_the_whole_eV": -0.54, "bader_charges_e": {"net_on_the_adsorbate's_atoms": -0.22, "at_its_closest_bonds_before_and_after": {"adsorbate S (which had bonds to 1 C and 1 H)": [0.0, -0.28], "surface W": [-0.06, 0.14]}}, "dipole_of_the_free_adsorbate_debye": 1.87, "work_function_clean_and_covered_eV": [4.99, 3.95], "d_band_centre_of_the_clean_site_from_the_fermi_level_eV": {"W": 0.0}, "other_relaxed_structures": [{"binding": "Its S is bonded to 2 W of the surface.", "closest_bonds": ["adsorbate S (which had bonds to 1 C and 1 H) to surface W, 2.42 Å", "adsorbate S (which had bonds to 1 C and 1 H) to surface W, 2.43 Å"], "energy_from_the_same_zero_eV": -2.13}], "structure": {"about": "In Å, from the slab's nearest atom, with z along the outward normal.", "cell_ang": [[10.951, 0.0, 0.0], [-3.65, 10.325, 0.0], [0.0, 0.0, 28.0]], "adsorbate": ["C -2.53 1.09 4.29", "C -1.10 0.61 4.06", "C -0.20 1.74 3.56", "C 1.23 1.34 3.28", "S 1.37 0.02 1.99", "H -2.56 1.88 5.04", "H -2.95 1.49 3.37", "H -3.17 0.27 4.63", "H -1.11 -0.19 3.31", "H -0.68 0.18 4.97", "H -0.64 2.17 2.65", "H -0.18 2.56 4.29", "H 1.75 0.94 4.16", "H 1.81 2.17 2.87", "H 1.35 -1.04 2.85"], "nearest_atoms_of_the_slab": ["W 0.00 0.00 0.00", "W 2.81 -0.04 0.02", "W -0.88 2.58 -0.04", "W 1.87 2.59 -0.08", "W 0.94 -2.63 -0.07", "W -3.61 2.57 -0.05", "W -2.70 -0.01 -0.05", "W 3.68 -2.62 -0.04", "W 4.61 2.56 -0.05", "W -1.79 5.14 -0.04"]}}, "as_the_other_functionals_relaxed_it": {"rev-vdW-DF2": {"lattice_longer_by_percent": 0.3, "bond_from_its_S_to_W_ang": 2.44}, "vdW-DF2": {"lattice_longer_by_percent": 2.7, "bond_from_its_S_to_W_ang": 2.53}}, "orbital_levels_from_the_vacuum_eV": {"about": "An empty level within 1.2 eV of the vacuum is left out.", "r²SCAN+rVV10": {"free_adsorbate": {"highest_filled": -5.72}}}, "runs_below": "They are those on the slab with its adsorbate, and any that ran out of memory. The references' had like inputs, and are left out with their warnings. The first steps were stopped after six on purpose, which the DFT code can call a failure.", "run_times": ["relaxations with a learned potential, and not DFT (79 atoms): 25 s on one shared H100.", "search for poses with the learned potential PET-MAD-S 1.6.0 and D3 (79 atoms): 993 s on 16 vCPUs (AMD EPYC).", "r²SCAN+rVV10 first steps from several poses in the DFT code, 4 runs (79 atoms): 985 to 2,208 s each on 8 vCPUs (AMD EPYC).", "r²SCAN+rVV10 relaxation, 6 runs (79 atoms): 183 to 2,164 s each on 8 vCPUs (AMD EPYC).", "run in the DFT code that needed more memory, 2 runs: 329 to 486 s each on 8 vCPUs (AMD EPYC).", "r²SCAN+rVV10 single point (79 atoms): 439 s on 16 vCPUs (AMD EPYC).", "r²SCAN+rVV10 single point, 4 runs (79 atoms): 442 to 556 s each on 8 vCPUs (AMD EPYC).", "rev-vdW-DF2 relaxation, 2 runs (79 atoms): 1,041 to 1,118 s each on 8 vCPUs (AMD EPYC).", "rev-vdW-DF2 single point, 2 runs (79 atoms): 108 to 124 s each on 8 vCPUs (AMD EPYC).", "vdW-DF2 relaxation, 2 runs (79 atoms): 1,350 to 1,607 s each on 8 vCPUs (AMD EPYC).", "vdW-DF2 single point, 2 runs (79 atoms): 86 to 97 s each on 16 vCPUs (AMD EPYC)."]}